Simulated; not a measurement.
{"formula": "Zr4PtGa3", "space_group": "Pmm2", "property": "relaxed structure and formation energy", "method": {"name": "r²SCAN", "program": "dft", "known_error": "On alloys and other crystals with few anions or none in our tests, it missed measured formation enthalpies by 0.05 eV per atom and volumes by 1.5% on average. Its competing phases and elements may have used any of our builds. Put on one zero, their energies agreed within 0.13 meV per atom in nine of ten, but about one magnetic run in fifty ended in another state."}, "notes": ["A learned potential took the relaxation's first steps, and DFT finished it. No distortion of lower symmetry was looked for, except any that an order of spins or orbitals brings, so the crystal may be unstable against one.", "The values with spin–orbit coupling rest on a further run, with no atom moved. All the others leave it out.", "The hull is built from a list of measured and predicted phases of these elements, in the same method. Most of those were relaxed by a learned potential and then loosely by DFT, which in a few left the potential's cell as it was.", "In our tests the cohesive energies of 22 transition metals missed by 0.4 eV per atom on average, and a compound carries its elements' errors in proportion.", "The states at the Fermi level are averaged over about 0.1 eV.", "A label such as Zr1 counts that element's sites, in the structure's order.", "The formation energy is relative to ω-Zr (lower in r²SCAN than its usual form), fcc Pt and α-Ga.", "Our list of phases has no other structure of this formula, so none was compared."], "structure": {"cell": {"a": 3.86, "b": 3.887, "c": 10.307}, "sites": [["Zr", "1a", 0, 0, 0], ["Zr", "1b", 0, 0.5, 0.2881], ["Zr", "1c", 0.5, 0, 0.4959], ["Zr", "1d", 0.5, 0.5, 0.7794], ["Pt", "1a", 0, 0, 0.7342], ["Ga", "1b", 0, 0.5, 0.5592], ["Ga", "1c", 0.5, 0, 0.2217], ["Ga", "1d", 0.5, 0.5, 0.0628]], "relaxed_in": "r²SCAN", "before_relaxation": {"source": "a calculated one from the Alexandria database", "space_group": "Pmm2", "cell": {"a": 3.847, "b": 3.94, "c": 10.345}, "sites": [["Zr", "1a", 0, 0, 0], ["Zr", "1b", 0, 0.5, 0.2897], ["Zr", "1c", 0.5, 0, 0.4973], ["Zr", "1d", 0.5, 0.5, 0.7818], ["Pt", "1a", 0, 0, 0.734], ["Ga", "1b", 0, 0.5, 0.5598], ["Ga", "1c", 0.5, 0, 0.2238], ["Ga", "1d", 0.5, 0.5, 0.0631]]}}, "values": {"formation_energy_eV_per_atom": -0.798, "energy_above_hull_meV_per_atom": 47, "cohesive_energy_eV_per_atom": 5.42, "band_gap_eV": 0.0, "states_at_fermi_level_per_eV_per_atom": 0.6, "unenhanced_sommerfeld_coefficient_mJ_per_K2_per_mol_of_atoms": 1.4, "density_g_per_cm3": 8.26, "volume_Å3_per_atom": 19.33, "magnetic_order": "none", "formation_energy_with_spin_orbit_eV_per_atom": -0.801, "band_gap_with_spin_orbit_eV": 0.0, "states_at_fermi_level_with_spin_orbit_per_eV_per_atom": 0.58, "dimensions_of_bonding": 3, "is_polar": true, "nearest_neighbours_Å": {"Ga–Ga": 2.54, "Pt–Ga": 2.65, "Zr–Pt": 2.74, "Zr–Ga": 2.79}, "neighbours": {"Zr1": "1 Pt at 2.74 Å, 6 Ga (4 at 2.81 and 2 at 2.99 Å) and 6 Zr (2 at 3.55 and 4 at 3.56 Å)", "Zr2": "7 Ga (1 at 2.79, 4 at 2.82 and 2 at 3.02 Å) and 6 Zr (4 at 3.48 and 2 at 3.55 Å)", "Zr3": "5 Ga (4 at 2.82 and 1 at 2.83 Å), 2 Pt at 3.12 Å and 6 Zr (4 at 3.48 and 2 at 3.51 Å)", "Zr4": "4 Pt at 2.78 Å, 3 Ga (1 at 2.92 and 2 at 2.98 Å) and 6 Zr (2 at 3.51 and 4 at 3.56 Å)", "Pt": "2 Ga at 2.65 Å and 7 Zr (1 at 2.74, 4 at 2.78 and 2 at 3.12 Å)", "Ga1": "2 Pt at 2.65 Å and 7 Zr (1 at 2.79, 4 at 2.82 and 2 at 2.98 Å)", "Ga2 and Ga3": "2 Ga at 2.54 Å (100° apart) and 7 Zr at 2.81 to 3.02 Å"}, "shortest_distances_of_other_pairs_Å": {"Pt–Pt": 3.86}, "lowest_mixture_of_other_formulas": [{"formula": "ZrGa", "space_group": "I4_1/amd", "share_of_atoms": 0.75, "formation_energy_eV_per_atom": -0.724, "structure_is_from": "the Materials Project"}, {"formula": "ZrPt", "space_group": "Cmcm", "share_of_atoms": 0.25, "formation_energy_eV_per_atom": -1.207, "structure_is_from": "the Materials Project"}], "energy_above_that_mixture_meV_per_atom": 47}, "notes_on_the_results": {"notes": ["No lower state came from starting with parallel or opposed spins."]}, "run_times": {"relaxation_and_ground_state": ["The learned potential PET-MAD, first guess at the structure, which DFT may not use (8 atoms): 11 s on 4 vCPUs (AMD EPYC).", "r²SCAN single point, 13 runs (8 atoms): from 15 s (200 k-points, light settings) to 34 s (200 k-points, spin-polarised, light settings) on 4 vCPUs (AMD EPYC), summing to 5.7 min.", "r²SCAN relaxation, 2 runs (8 atoms): 13 s (240 k-points, 6 steps) and 21 s (616 k-points, 5 steps) on 16 vCPUs (AMD EPYC).", "r²SCAN single point with band energies (8 atoms, 288 k-points, bands at 272 k-points): 14 s on 16 vCPUs (AMD EPYC).", "r²SCAN single point with density of states (8 atoms, 120 k-points, 960-point k-mesh for the density of states): 28 s on 4 vCPUs (AMD EPYC).", "r²SCAN+SOC single point with density of states (8 atoms, 120 k-points, 960-point k-mesh for the density of states): 30 s on 16 vCPUs (AMD EPYC).", "Together these used 46 vCPU-minutes."]}}